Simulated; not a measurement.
{"formula": "TlAgTe2", "space_group": "I-4m2", "property": "the band gap as a Kohn–Sham gap plus an explicit derivative discontinuity", "method": {"name": "the GLLB-SC potential, starting from the crystal as relaxed in r²SCAN+rVV10", "program": "GPAW 26.7.0", "run_in": "GLLB-SC", "in_general": "Kuisma and colleagues' potential (2010) models exact exchange, and jumps when an electron is added. It runs self-consistently on the ground state's structure, in any antiferromagnetic order, without spin–orbit coupling. Against measured gaps (Tran and Blaha's list, 2017), at measured cells, ours err by 0.35 eV without bias for 29 common s–p semiconductors. They average 0.8 eV too high for 19 wide-gap insulators, and 0.9 too low for four copper(I) compounds. GPAW gives the levels and the discontinuity, and our own scripts find the band edges. Any check in JDFTx uses pseudopotentials from an atomic solver of our own, since it can't read GPAW's files."}, "caution": "Some of these results are doubtful; see the notes after them.", "structure": {"cell": {"a": 3.516, "c": 18.803}, "sites": [["Tl", "2a", 0, 0, 0], ["Ag", "2c", 0, 0.5, 0.25], ["Te", "4e", 0, 0, 0.3653]], "relaxed_in": "r²SCAN+rVV10", "starting_structure": "a calculated one from the Materials Project"}, "values": {"band_gap_in_GLLB-SC_in_eV": 0, "excess_of_the_least_direct_gap_over_the_band_gap_in_GLLB-SC_in_eV": null}, "notes_on_the_results": {"notes": ["Band gap in GLLB-SC, by GPAW, on the structure that r²SCAN+rVV10 gave: none, so it is a metal. It was run without spin, as the ground state has no moments, so a gap that needs moments, as a Mott insulator's does, would be missed.", "With no gap between the Kohn–Sham levels, there is no derivative discontinuity to add.", "Band gap in r²SCAN+rVV10 itself, by our DFT code in the ground state: none, so it is a metal."], "on_the_method": {"caveats": ["This structure dates from 1964 and is doubtful: its published cell changes greatly when it is relaxed."]}}, "run_times": {"this_calculation": ["GPAW, GLLB-SC ground state and band-edge search (4 atoms, 243 k-points): 2.8 min on 16 vCPUs (AMD EPYC)."]}}